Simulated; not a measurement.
{"formula": "KTc(PO4)2", "space_group": "R-3", "property": "magnetic ground state among collinear orders", "method": {"name": "r²SCAN", "program": "dft", "known_error": "On oxides and halides that come out as metals without a U in our tests, it told rightly whether a magnet has a net moment or is an antiferromagnet in 25 of 44, and gave moments to 32 of 38 that have no magnetic order. Its competing phases and elements may have used any of our builds. Put on one zero, their energies agreed within 0.13 meV per atom in nine of ten, but about one magnetic run in fifty ended in another state."}, "notes": ["The moments are spins alone, and a site's is that within a sphere whose radius is about 0.4 of its atom's shortest bond. That holds only a third to three quarters of a 4d or 5d ion's spin.", "The polarisation is averaged over about 0.1 eV.", "Without a U, r²SCAN can turn an insulating oxide or halide with moments into a metal.", "r²SCAN can give a metal moments that are too large, or that the real one lacks, and can choose the wrong order."], "caution": "Some of these results are doubtful; see the notes after them.", "values": {"magnetic_order": "ferromagnetic", "kind_of_order_is_decided_in_this_method": false, "net_moment_μB_per_formula_unit": 2.0, "magnetisation_T": 0.14, "site_moments_μB": {"Tc": 1.18}, "spin_polarisation_at_fermi_level_percent": 100, "whole_band_gap_of_the_insulating_spin_eV": 2.22, "list_of_orders": [{"order": "parallel spins", "energy_meV_per_magnetic_atom": 0}, {"order": "spins opposed in none of the Tc–Tc pairs at 4.80 Å and all at 8.82 Å", "energy_meV_per_magnetic_atom": 0.1}, {"order": "spins opposed in 2/3 of the Tc–Tc pairs at 4.80 Å and 2/3 at 8.82 Å", "energy_meV_per_magnetic_atom": 5.4}, {"order": "spins opposed in 2/3 of the Tc–Tc pairs at 4.80 Å and 1/3 at 8.82 Å", "energy_meV_per_magnetic_atom": 5.4}]}, "structure": {"cell": {"a": 4.8, "c": 25.12}, "sites": [["K", "3a", 0, 0, 0], ["Tc", "3b", 0, 0, 0.5], ["P", "6c", 0, 0, 0.2352], ["O", "6c", 0, 0, 0.2942], ["O", "18f", 0.0161, 0.3836, 0.8788]], "relaxed_in": "r²SCAN", "starting_structure": "a calculated one from the Alexandria database"}, "ground_state": {"method": "r²SCAN", "program": "dft", "energy_above_hull_meV_per_atom": 38}, "notes_on_the_results": {"notes": ["By their coarse meshes of k-points, the list's energies can be several meV off.", "The magnetic order is undecided, since the lowest states are too close to rank with confidence. One of them has opposed spins and no net moment, and the values are for another.", "This is the lowest state found from five collinear starts. The list's distances and energies, per Tc, are from rougher runs with fewer k-points, on the structure relaxed from parallel spins. With the full k-points, and relaxed only where that promised a gain, the best other state lies 0.1 meV per Tc higher. The list leaves out the state without moments, which lies at +785.", "The Tc ions lie on a symmetry axis and, by a rough count from the net moment, may have their d level partly filled, and no run started from a Jahn–Teller distortion that alternates from ion to ion. So r²SCAN could have missed a gap that needs such a distortion, or an order of the orbitals or charges.", "It is a half-metal, with its gap in the minority spin."]}}